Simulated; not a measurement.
{"formula": "Ga2MoO6", "space_group": "P4_2/mnm", "property": "effective masses", "method": {"name": "r²SCAN without spin–orbit coupling or phonons, as the bare bands' conductivity masses, averaged over each edge's carriers at 300 K", "program": "The DFT code and BoltzTraP2 26.3.1"}, "notes": ["A carrier's mass is the harmonic mean over directions.", "The distance to the next band is the least at one k-point, among the states within 0.1 eV of the edge."], "caution": "Some of these results are doubtful; see the notes after them.", "values": {"electron_mass_mₑ": 0.74, "electron_masses_by_direction_mₑ": {"in the ab plane": 1.3, "along c": 0.4}, "electron_density_of_states_mass_mₑ": 0.84, "effective_density_of_conduction_states_at_300_K_per_cm3": 1.9e+19, "conduction_bottom_at": "Γ", "distance_to_the_next_conduction_band_eV": 1.29, "hole_mass_mₑ": 1.8, "hole_masses_by_direction_mₑ": {"in the ab plane": 1.6, "along c": 2.3}, "hole_density_of_states_mass_mₑ": 1.8, "effective_density_of_valence_states_at_300_K_per_cm3": 5.9e+19, "valence_top_at": "Γ", "distance_to_the_next_valence_band_eV": 0.33}, "structure": {"cell": {"a": 4.58, "c": 8.853}, "sites": [["Ga", "4e", 0, 0, 0.3364], ["Mo", "2a", 0, 0, 0], ["O", "4f", 0.2986, 0.2986, 0], ["O", "8j", 0.3041, 0.3041, 0.3393]], "relaxed_in": "r²SCAN", "starting_structure": "a calculated one from the Alexandria database"}, "ground_state": {"method": "r²SCAN", "program": "dft", "energy_above_hull_meV_per_atom": 72, "magnetic_order": "none"}, "notes_on_the_results": {"notes": ["The gap of these bands, 1.01 eV, is well under HSE06's with spin–orbit coupling, 2.00, so their edges may be other states than the real ones, or have other shapes.", "The remaining notes are on the crystal's structure and ground state.", "At its size, the gap in r²SCAN is typically 20 to 40% too narrow, by our tests, and can be under half the real one."], "on_the_method": {"known_error": "These bands' gap is far from HSE06's, which our tests don't cover, and a light band's mass can then be off by a factor of two or more."}}, "run_times": {"this_property": ["r²SCAN single point with band energies, 2 runs (18 atoms, 75 k-points): 13 s (bands at 40 k-points) and 16 s (bands at 53 k-points) on 4 vCPUs (AMD EPYC).", "r²SCAN single point with band energies, 4 runs (18 atoms, 75 k-points): from 8 s (bands at 96 k-points) to 13 s (bands at 320 k-points) on 16 vCPUs (AMD EPYC), summing to 42 s.", "BoltzTraP2, band interpolation and Boltzmann transport (18 atoms, 3 bands, 286 irreducible k-points): 9 s on 4 vCPUs (AMD EPYC).", "Together these used 14 vCPU-minutes."]}}